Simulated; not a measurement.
{"formula": "RhTeI", "space_group": "C2/m", "property": "one free layer's structure and bands, and the energy to peel it off the crystal", "method": {"name": "r²SCAN+rVV10, with HSE06 for the gap that is marked so", "program": "dft", "known_error": "In our tests its exfoliation energies lay within the wide scatter of measurements for three crystals and 35% under the one measurement for a fourth, the gaps of 11 monolayers were on average a fifth narrower than tunnelling spectra give on a substrate (which itself narrows them), and the ionisation energies of three dichalcogenides were within 0.15 eV of the usual values on a substrate, so that with the narrow gaps their affinities came out 0.4 to 0.6 eV too large, while wide-gap BN's ionisation energy was 1.5 eV too small. Those tests were all without HSE06."}, "notes": ["X lies along the layer's a, and Y along its b.", "Here k is in the reciprocal vectors of the layer's cell.", "The layer's other figures leave out spin–orbit coupling.", "The shortest contact between the crystal's layers is I–I.", "The layer was relaxed with about 14 Å of vacuum between its images, keeping its symmetry, and wasn't tested for distortions or unstable vibrations. Its cell is converged to about 0.3% by its stress, with any steps made between relaxations in fixed cells.", "The space group and the ground state are the bulk crystal's, as are the sizes of the errors in the later notes, though their warnings about the method hold for the layer too.", "The remaining notes are on the crystal's structure and ground state.", "With spin–orbit coupling a gap in r²SCAN+rVV10 is usually too narrow, so it needn't be nearer the real one than the gap without."], "caution": "Some of these results are doubtful; see the notes after them.", "structure": {"free_layer": {"layer_group_in_its_standard_setting": "p2_1/m11", "cell": {"a": 3.846, "b": 6.913, "gamma": 90.0}, "columns": ["element", "x", "y", "height_Å"], "atoms": [["Rh", 0.25, 0.744, -0.007], ["Rh", 0.75, 0.256, 0.007], ["Te", 0.75, 0.5772, -1.318], ["Te", 0.25, 0.4228, 1.318], ["I", 0.25, 0.0777, -1.577], ["I", 0.75, 0.9223, 1.577]], "relaxed_in": "r²SCAN+rVV10"}, "bulk_crystal": {"cell": {"a": 14.198, "b": 3.867, "c": 6.964, "beta": 118.83}, "sites": [["Rh", "4i", 0.2505, 0, 0.2439], ["Te", "4i", 0.3549, 0, 0.0244], ["I", "4i", 0.1252, 0, 0.4522]], "relaxed_in": "r²SCAN+rVV10", "starting_structure": "a calculated one, made by putting other elements into a structure from the Materials Project or the Crystallography Open Database and relaxing it with the learned potential PET-OMat"}}, "values": {"exfoliation_energy_meV_per_Å2": 17.7, "exfoliation_energy_meV_per_atom": 80, "layer_band_gap_eV": 1.23, "layer_gap_is_direct": false, "layer_least_direct_gap_eV": 1.35, "layer_valence_top_at": "a point near k = (0.12, 0.5)", "layer_conduction_bottom_at": "Y", "layer_band_gap_hse06_eV": 1.78, "layer_band_gap_with_spin_orbit_eV": 1.09, "layer_ionisation_energy_eV": 5.39, "layer_electron_affinity_eV": 4.16, "layer_magnetic_order": "none", "layer_thickness_between_outermost_nuclei_Å": 3.15, "layer_strain_when_freed_percent": {"least": -0.7, "greatest": -0.5}, "layer_spacing_in_the_crystal_Å": 6.22, "shortest_contact_between_layers_Å": 3.92}, "ground_state": {"method": "r²SCAN+rVV10", "program": "dft", "energy_above_hull_meV_per_atom": 8, "magnetic_order": "none"}, "notes_on_the_results": {"notes": ["Where the edges lie is less sure than the gap, since other valleys may come close.", "In HSE06, by the DFT code, at the same positions and without spin–orbit coupling, the layer's gap is 1.78 eV, indirect by 0.13 eV. The crystal's gap in HSE06 is 1.02 eV.", "In the DFT code's r²SCAN+rVV10, the layer's gap is 1.09 eV with spin–orbit coupling and 1.23 eV without.", "The remaining notes are on the crystal's structure and ground state.", "The crystal lies 8 meV per atom above another structure of this formula, one from our own calculations in space group F-43m.", "In our tests on compounds of Rh, Ir, Pd, Pt or Au with oxygen or a halogen, so narrow a gap in r²SCAN+rVV10 was typically 45 to 65% narrower than HSE06's, which may itself be too wide."]}, "run_times": {"this_property": ["r²SCAN+rVV10 single point, 11 runs (6 atoms): from 9 s (24 k-points, cell with vacuum) to 31 s (240 k-points) on 4 vCPUs, summing to 4.1 min.", "r²SCAN+rVV10 single point (6 atoms, 240 k-points): 10 s on 16 vCPUs (AMD EPYC).", "r²SCAN+rVV10 relaxation in a fixed cell, 4 runs (6 atoms, 40 k-points, cell with vacuum, 5 steps): 8 to 10 s each on 16 vCPUs (AMD EPYC), summing to 36 s.", "r²SCAN+rVV10 single point with band energies, 4 runs (6 atoms, 24 k-points, bands at 52 k-points, cell with vacuum): 8 to 18 s each on 16 vCPUs, summing to 47 s.", "r²SCAN+rVV10 single point with band energies, 2 runs (6 atoms, 24 k-points, bands at 40 k-points, cell with vacuum): 20 to 28 s each on 4 vCPUs.", "HSE06 single point with band energies (6 atoms, 32 k-points, bands at 7 k-points, cell with vacuum): 28 s on 32 vCPUs (AMD EPYC).", "HSE06 single point with band energies (6 atoms, 108 k-points, bands at 7 k-points): 21 s on 16 vCPUs (AMD EPYC).", "HSE06 single point (6 atoms, 108 k-points): 18 s on 16 vCPUs (AMD EPYC).", "r²SCAN+rVV10+SOC single point with band energies, 2 runs (6 atoms, 16 k-points, cell with vacuum): 10 s (with a search for the band edges over many further k-points) and 13 s (bands at 16 k-points) on 16 vCPUs (AMD EPYC).", "Together these used 76 vCPU-minutes."]}}